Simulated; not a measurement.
{"formula": "C18H30Br2N6O8", "space_group": "P-1", "property": "relaxed structure and formation energy", "method": {"name": "r²SCAN+rVV10", "program": "dft", "known_error": "On molecular and organic crystals with hydrogen in our tests, none with a Hubbard U, it put 14 formation energies 0.1 eV per atom below their measured enthalpies, and made volumes 5% too small, on average. Its competing phases and elements may have used any of our builds. Put on one zero, their energies agreed within 0.13 meV per atom in nine of ten, but about one magnetic run in fifty ended in another state."}, "notes": ["The hull is built from a list of measured and predicted phases of these elements, in the same method. Most of those were relaxed by a learned potential and then loosely by DFT, which in a few left the potential's cell as it was.", "The formation energy leaves out zero-point energy, which matters with so much hydrogen, and in our tests those of compounds rich in N–H bonds lay 0.06 to 0.19 eV per atom below their measured enthalpies.", "The cohesive energy is relative to free atoms, and not to free molecules.", "An organic compound can lie far above the hull and still keep, since its bonds change only over high barriers.", "The groups are judged by their atoms' distances, and leave out bonds to metals.", "A label such as C1 counts that element's sites, in the structure's order.", "The formation energy is relative to graphite, H₂ molecules, O₂ molecules, N₂ molecules and solid Br₂.", "Our list of phases has no other structure of this formula, so none was compared.", "In a crystal of molecules, the gap in r²SCAN+rVV10 was typically 35 to 45% narrower than by G₀W₀ in our tests."], "values": {"formation_energy_eV_per_atom": -0.389, "energy_above_hull_meV_per_atom": 189, "cohesive_energy_eV_per_atom": 4.5, "band_gap_eV": 2.1, "gap_is_direct": true, "least_direct_gap_eV": 2.1, "density_g_per_cm3": 1.8, "volume_Å3_per_atom": 8.9, "magnetic_order": "none", "covalent_groups_of_non_metals_per_formula_unit": {"C18H22N6O4": 1, "H2O": 4}, "dimensions_of_bonding": 0, "is_polar": false, "nearest_neighbours_Å": {"H–O": 0.98, "H–N": 1.02, "C–H": 1.08, "C–O": 1.23, "C–N": 1.35, "C–C": 1.37, "H–Br": 2.31}, "neighbours": {"C1 and C6": "1 H at 1.08 to 1.09 Å, 1 N at 1.35 Å and 1 C at 1.37 Å (N–C–C 120 to 121°)", "C2": "2 H at 1.09 Å (109° apart), 1 N at 1.47 Å and 1 C at 1.53 Å (N–C–C 110°)", "C3 and C8": "1 H at 1.08 Å and 2 C at 1.37 to 1.39 Å (C–C–C 120°)", "C4": "3 H at 1.09 Å and 1 C at 1.49 Å", "C5 and C9": "1 O at 1.23 to 1.24 Å, 1 N at 1.35 Å and 1 C at 1.49 Å", "C7": "3 C (2 at 1.39 and 1 at 1.49 Å)", "H1, H2, H3, H4, H5, H7, H8, H9 and H15": "1 C at 1.08 to 1.09 Å", "H6 and H10": "1 O at 0.98 Å, facing 1 O at 1.80 to 1.86 Å (O–H···O 167 to 172°)", "H11 and H12": "1 O at 0.98 Å, facing 1 Br at 2.31 to 2.36 Å (O–H···Br 174°)", "H13": "1 N at 1.03 Å, facing 1 O at 1.87 Å (N–H···O 174°)", "H14": "1 N at 1.02 Å, facing 1 Br at 2.65 Å (N–H···Br 155°), with 1 O to the side at 2.19 Å (N–H···O 102°)", "O1 and O3": "1 C at 1.23 to 1.24 Å", "O2 and O4": "2 H at 0.98 Å (105 to 107° apart)", "N1": "3 C (2 at 1.35 and 1 at 1.47 Å)", "N2 and N3": "1 H at 1.02 to 1.03 Å, 1 C at 1.35 Å and 1 N at 1.37 Å (C–N–N 116 to 121°)", "Br": "2 H at 2.31 and 2.36 Å (72° apart)"}, "lowest_mixture_of_other_formulas": [{"formula": "(NH4)2CO3·H2O", "space_group": "Pnma", "share_of_atoms": 0.398, "formation_energy_eV_per_atom": -0.855, "structure_is_from": "OQMD"}, {"formula": "C", "share_of_atoms": 0.258}, {"formula": "NH4Br", "space_group": "P-43m", "share_of_atoms": 0.188, "formation_energy_eV_per_atom": -0.6, "structure_is_from": "the Materials Project"}, {"formula": "NH3·H2O", "space_group": "Pbca", "share_of_atoms": 0.109, "formation_energy_eV_per_atom": -0.675}, {"formula": "H2O", "space_group": "R-3", "share_of_atoms": 0.047, "formation_energy_eV_per_atom": -1.067, "structure_is_from": "the Materials Project"}], "energy_above_that_mixture_meV_per_atom": 189}, "structure": {"cell": {"a": 5.724, "b": 9.152, "c": 11.604, "alpha": 107.74, "beta": 92.79, "gamma": 98.63}, "sites": [["C", "2i", 0.0239, 0.0396, 0.2457], ["C", "2i", 0.0662, 0.0747, 0.047], ["C", "2i", 0.0794, 0.9347, 0.6471], ["C", "2i", 0.1007, 0.3769, 0.7703], ["C", "2i", 0.1897, 0.3659, 0.6497], ["C", "2i", 0.2154, 0.8084, 0.8192], ["C", "2i", 0.2563, 0.8432, 0.6247], ["C", "2i", 0.3234, 0.7793, 0.7132], ["C", "2i", 0.3612, 0.8205, 0.5068], ["H", "2i", 0.0183, 0.9864, 0.5817], ["H", "2i", 0.0817, 0.6863, 0.2462], ["H", "2i", 0.0607, 0.1751, 0.0159], ["H", "2i", 0.0959, 0.4982, 0.8202], ["H", "2i", 0.1624, 0.9694, 0.2238], ["H", "2i", 0.1368, 0.4606, 0.3841], ["H", "2i", 0.2063, 0.3282, 0.8251], ["H", "2i", 0.2507, 0.0646, 0.0656], ["H", "2i", 0.2613, 0.7642, 0.8925], ["H", "2i", 0.2772, 0.4216, 0.269], ["H", "2i", 0.3386, 0.5329, 0.1105], ["H", "2i", 0.3999, 0.3687, 0.0527], ["H", "2i", 0.3931, 0.3185, 0.4569], ["H", "2i", 0.4459, 0.2352, 0.6784], ["H", "2i", 0.4565, 0.7052, 0.7006], ["O", "2i", 0.1085, 0.426, 0.5783], ["O", "2i", 0.258, 0.4022, 0.3464], ["O", "2i", 0.2886, 0.8763, 0.4303], ["O", "2i", 0.3162, 0.4282, 0.1174], ["N", "2i", 0.0452, 0.8974, 0.8384], ["N", "2i", 0.3645, 0.2807, 0.6205], ["N", "2i", 0.4597, 0.2614, 0.5118], ["Br", "2i", 0.436, 0.7913, 0.1058]], "relaxed_in": "r²SCAN+rVV10", "before_relaxation": {"source": "a measured one from the Crystallography Open Database", "space_group": "P-1", "cell": {"a": 5.931, "b": 9.374, "c": 11.721, "alpha": 107.57, "beta": 92.1, "gamma": 96.39}, "sites": [["C", "2i", 0.022, 0.0413, 0.2449], ["C", "2i", 0.0611, 0.0724, 0.0448], ["C", "2i", 0.0789, 0.9334, 0.6491], ["C", "2i", 0.1051, 0.373, 0.7684], ["C", "2i", 0.1966, 0.3612, 0.6487], ["C", "2i", 0.2192, 0.8125, 0.8201], ["C", "2i", 0.2557, 0.8449, 0.6263], ["C", "2i", 0.3248, 0.7844, 0.7135], ["C", "2i", 0.3592, 0.8225, 0.5071], ["H", "2i", 0.0293, 0.9756, 0.5918], ["H", "2i", 0.045, 0.6817, 0.2432], ["H", "2i", 0.052, 0.1567, 0.0137], ["H", "2i", 0.0988, 0.4772, 0.8116], ["H", "2i", 0.1406, 0.9827, 0.2307], ["H", "2i", 0.1569, 0.4404, 0.3884], ["H", "2i", 0.2029, 0.3312, 0.8134], ["H", "2i", 0.2203, 0.0623, 0.0574], ["H", "2i", 0.2658, 0.7715, 0.8787], ["H", "2i", 0.2904, 0.4326, 0.2867], ["H", "2i", 0.3279, 0.5239, 0.1167], ["H", "2i", 0.4082, 0.3793, 0.0676], ["H", "2i", 0.4185, 0.299, 0.4604], ["H", "2i", 0.4186, 0.235, 0.6708], ["H", "2i", 0.4423, 0.7247, 0.7007], ["O", "2i", 0.1183, 0.4199, 0.5779], ["O", "2i", 0.2523, 0.3953, 0.3421], ["O", "2i", 0.2872, 0.879, 0.4336], ["O", "2i", 0.3213, 0.4319, 0.1153], ["N", "2i", 0.049, 0.8993, 0.8392], ["N", "2i", 0.369, 0.2775, 0.621], ["N", "2i", 0.467, 0.2595, 0.5125], ["Br", "2i", 0.4411, 0.7969, 0.1076]]}}, "measured": ["Measured at 294 K: a = 5.931 Å, b = 9.374 Å, c = 11.721 Å, α = 107.57°, β = 92.10° and γ = 96.39° (Acta Crystallographica E, 2007; COD 2212892). The relaxed volume is 7.5% smaller. In the measured cell, the relaxed fractional coordinates put every atom but H within 0.09 Å of its measured place, and every H within 0.27 Å. A measured place of H is often rough, above all where it was found with X-rays, which hardly see H and put it too near the atom that it is bonded to."], "notes_on_the_results": {"notes": ["DFT reaches this structure both by itself and after a learned potential has taken the relaxation's first steps. No distortion of lower symmetry was looked for, except any that an order of spins or orbitals brings, so the crystal may be unstable against one.", "Its volume ends 7% smaller than in the measured structure from which it began. The calculation leaves out thermal and zero-point expansion.", "The strongest bonds, judged by their lengths, form separate C₁₈H₂₂O₄N₆ and H₂O groups and single Br atoms, and the shortest contact between those is H–O at 1.80 Å. That joins two of one kind of part, and not parts of different kinds. Between atoms other than H it is O–O at 2.77 Å.", "No moments survive from a start with parallel spins.", "The band gap is direct, at the zone-boundary point k = (0, 0.5, 0). Here k is in the reciprocal axes of the conventional cell."]}, "run_times": {"relaxation_and_ground_state": ["The learned potential PET-MAD, first guess at the structure, which DFT may not use (64 atoms): 45 s on 4 vCPUs (AMD EPYC).", "r²SCAN+rVV10 single point, 2 runs (64 atoms, spin-polarised): 25 s (20 k-points) and 28 s (24 k-points) on 16 vCPUs (Intel Xeon).", "r²SCAN+rVV10 relaxation, 4 runs (64 atoms): from 13 s (12 k-points, 11 steps) to 67 s (24 k-points, 14 steps) on 16 vCPUs, summing to 2.1 min.", "r²SCAN+rVV10 single point with band energies, 2 runs (64 atoms, 20 k-points): 14 s (bands at 8 k-points) and 36 s (bands at 82 k-points) on 16 vCPUs (Intel Xeon).", "Together these used 64 vCPU-minutes."]}}